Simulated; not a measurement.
{"formula": "KNaHfO3", "space_group": "C2/c", "property": "effective masses", "method": {"name": "r²SCAN without spin–orbit coupling or phonons, as the bare bands' conductivity masses, averaged over each edge's carriers at 300 K", "program": "The DFT code and BoltzTraP2 26.3.1", "known_error": "We have no test on bands as narrow as its holes', whose masses depend strongly on the functional, and whose real carriers often hop as small polarons, while in our tests the electrons' masses of 12 semiconductors were 8% off HSE06's."}, "notes": ["A carrier's mass is the harmonic mean over directions.", "The distance to the next band is the least at one k-point, among the states within 0.1 eV of the edge.", "Coordinates of k are in the reciprocal axes of the conventional cell.", "The remaining notes are on the crystal's structure and ground state.", "The gap in r²SCAN is typically 20 to 30% too narrow, by our tests."], "structure": {"cell": {"a": 5.888, "b": 11.425, "c": 5.731, "beta": 96.83}, "sites": [["K", "4e", 0, 0.2355, 0.25], ["Na", "4e", 0, 0.9238, 0.25], ["Hf", "4e", 0, 0.5574, 0.25], ["O", "4e", 0, 0.7247, 0.25], ["O", "8f", 0.2225, 0.4775, 0.5001]], "relaxed_in": "r²SCAN", "starting_structure": "a calculated one, made by putting other elements into a structure from the Materials Project or the Crystallography Open Database and relaxing it with the learned potential PET-OMat"}, "values": {"electron_mass_mₑ": 0.5, "electron_masses_by_direction_mₑ": {"along b": 0.46, "at 19° from the normal to the ab plane": 0.5, "at 19° from a": 0.54}, "electron_density_of_states_mass_mₑ": 0.49, "effective_density_of_conduction_states_at_300_K_per_cm3": 8.7e+18, "conduction_bottom_at": "Γ", "distance_to_the_next_conduction_band_eV": 1.34, "hole_mass_mₑ": 4.3, "hole_masses_by_direction_mₑ": {"along c": 2.6, "normal to the bc plane": 4.5, "along b": 12}, "hole_density_of_states_mass_mₑ": 5.2, "effective_density_of_valence_states_at_300_K_per_cm3": 3e+20, "valence_top_at": "zone-boundary point k = (0, 1, 0)", "distance_to_the_next_valence_band_eV": 0.01}, "ground_state": {"method": "r²SCAN", "program": "dft", "energy_above_hull_meV_per_atom": 60, "magnetic_order": "none"}, "run_times": {"this_property": ["r²SCAN single point with band energies, 5 runs (12 atoms, 48 k-points): from 9 s (bands at 255 k-points) to 24 s (bands at 320 k-points) on 16 vCPUs, summing to 83 s.", "BoltzTraP2, band interpolation and Boltzmann transport (12 atoms, 7 bands, 606 irreducible k-points): 5 s on 4 vCPUs (AMD EPYC).", "Together these used 22 vCPU-minutes."]}}